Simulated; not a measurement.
{"formula": "Sr2Au7Zn12", "space_group": "P-6", "property": "relaxed structure and formation energy", "method": {"name": "r²SCAN", "program": "our DFT code", "known_error": "On alloys and other crystals with few anions or none in our tests, it missed measured formation enthalpies by 0.05 eV per atom and volumes by 1.5% on average. Its competing phases and elements may have used any of our builds. Put on one zero, their energies agreed within 0.13 meV per atom in nine of ten, but about one magnetic run in fifty ended in another state."}, "notes": ["A learned potential took the relaxation's first steps, and DFT finished it. No distortion of lower symmetry was looked for, except any that an order of spins or orbitals brings, so the crystal may be unstable against one.", "The values with spin–orbit coupling rest on a further run, with no atom moved. All the others leave it out. In our tests on six compounds, our DFT code and VASP differed by 0.01 eV per atom on average in the coupling's effect on the formation energy.", "The hull is built from a list of measured and predicted phases of these elements, in the same method. Most of those were relaxed by a learned potential and then loosely by DFT, which in a few left the potential's cell as it was.", "In our tests the cohesive energies of 22 transition metals missed by 0.4 eV per atom on average, and a compound carries its elements' errors in proportion.", "The states at the Fermi level are averaged over about 0.1 eV.", "A label such as Sr1 counts that element's sites, in the structure's order.", "The formation energy is relative to fcc Sr (ferromagnetic in r²SCAN, unlike the real metal; the moments lower that metal by about 8 meV per Sr atom), fcc Au and hcp Zn.", "Our list of phases has no other structure of this formula, so none was compared."], "values": {"formation_energy_eV_per_atom": -0.378, "energy_above_hull_meV_per_atom": 18, "cohesive_energy_eV_per_atom": 2.53, "band_gap_eV": 0.0, "states_at_fermi_level_per_eV_per_atom": 0.3, "unenhanced_sommerfeld_coefficient_mJ_per_K2_per_mol_of_atoms": 0.72, "density_g_per_cm3": 10.29, "volume_Å3_per_atom": 17.97, "magnetic_order": "none", "formation_energy_with_spin_orbit_eV_per_atom": -0.392, "band_gap_with_spin_orbit_eV": 0.0, "states_at_fermi_level_with_spin_orbit_per_eV_per_atom": 0.31, "dimensions_of_bonding": 3, "is_polar": false, "nearest_neighbours_Å": {"Au–Zn": 2.56, "Sr–Au": 3.27, "Sr–Zn": 3.28}, "neighbours": {"Sr1": "6 Au at 3.27 Å and 12 Zn (3 at 3.28, 3 at 3.39 and 6 at 3.56 Å)", "Sr2": "9 Zn (6 at 3.28 and 3 at 3.57 Å) and 6 Au at 3.45 Å", "Au1": "9 Zn (3 at 2.56 and 6 at 2.71 Å)", "Au2": "8 Zn (7 at 2.58 to 2.76 and 1 at 3.14 Å), 1 Au at 3.20 Å and 2 Sr at 3.45 Å", "Au3": "7 Zn at 2.63 to 2.72 Å and 2 Sr at 3.27 Å", "Zn1": "4 Au (1 at 2.58, 2 at 2.63 and 1 at 2.64 Å), 3 Zn at 2.87 Å and 3 Sr (2 at 3.28 and 1 at 3.39 Å)", "Zn2": "5 Au (4 at 2.56 to 2.72 and 1 at 3.14 Å), 5 Zn (2 at 2.84, 1 at 2.87 and 2 at 2.92 Å) and 1 Sr at 3.28 Å [2 more Zn at 3.28 Å]", "Zn3": "4 Au (1 at 2.64, 1 at 2.72 and 2 at 2.76 Å), 5 Zn (1 at 2.73, 2 at 2.84 and 2 at 2.87 Å) and 3 Sr (2 at 3.56 and 1 at 3.57 Å)", "Zn4": "5 Au (2 at 2.68 and 3 at 2.71 Å) and 5 Zn (1 at 2.73, 2 at 2.90 and 2 at 2.92 Å)"}, "lowest_mixture_of_other_formulas": [{"formula": "SrAu4Zn9", "space_group": "I4/mcm", "share_of_atoms": 0.792, "formation_energy_eV_per_atom": -0.346, "structure_is_by_analogy": true}, {"formula": "Sr2Au6Zn3", "space_group": "R-3c", "share_of_atoms": 0.164, "formation_energy_eV_per_atom": -0.593, "structure_is_from": "the Materials Project"}, {"formula": "SrAu2Zn2", "space_group": "I4/mmm", "share_of_atoms": 0.045, "formation_energy_eV_per_atom": -0.558, "structure_is_from": "OQMD"}], "energy_above_that_mixture_meV_per_atom": 18}, "structure": {"cell": {"a": 10.11, "c": 4.263}, "sites": [["Sr", "1a", 0, 0, 0], ["Sr", "1d", "1/3", "2/3", 0.5], ["Au", "1e", "2/3", "1/3", 0], ["Au", "3j", 0.0283, 0.4689, 0], ["Au", "3k", 0.2473, 0.2419, 0.5], ["Zn", "3j", 0.1536, 0.7688, 0], ["Zn", "3j", 0.3748, 0.2013, 0], ["Zn", "3k", 0.0122, 0.2878, 0.5], ["Zn", "3k", 0.5558, 0.4129, 0.5]], "relaxed_in": "r²SCAN", "before_relaxation": {"source": "a calculated one from the Alexandria database", "space_group": "P-6", "cell": {"a": 10.22, "c": 4.34}, "sites": [["Sr", "1a", 0, 0, 0], ["Sr", "1d", "1/3", "2/3", 0.5], ["Au", "1e", "2/3", "1/3", 0], ["Au", "3j", 0.0291, 0.4682, 0], ["Au", "3k", 0.2465, 0.2407, 0.5], ["Zn", "3j", 0.1522, 0.7672, 0], ["Zn", "3j", 0.3734, 0.201, 0], ["Zn", "3k", 0.0119, 0.2882, 0.5], ["Zn", "3k", 0.5561, 0.4125, 0.5]]}}, "notes_on_the_results": {"notes": ["The relaxed crystal is itself among the listed phases, one from Alexandria.", "No lower state came from starting with parallel spins."]}, "run_times": {"relaxation_and_ground_state": ["The learned potential PET-MAD, first guess at the structure, which DFT may not use (21 atoms): 12 s on 4 vCPUs (AMD EPYC).", "Our DFT code, r²SCAN single point, 2 runs (21 atoms): 30 s (128 k-points, light settings) and 86 s (54 k-points, spin-polarised) on 4 vCPUs (Intel Xeon).", "Our DFT code, r²SCAN single point, 3 runs (21 atoms): from 24 s (300 k-points) to 40 s (128 k-points, spin-polarised, light settings) on 16 vCPUs (Intel Xeon), summing to 95 s.", "Our DFT code, r²SCAN relaxation, 2 runs (21 atoms): 36 s (144 k-points, 5 steps) and 44 s (300 k-points, 6 steps) on 16 vCPUs (Intel Xeon).", "Our DFT code, r²SCAN single point with band energies (21 atoms, 144 k-points, bands at 109 k-points): 37 s on 16 vCPUs (AMD EPYC).", "Our DFT code, r²SCAN single point with density of states (21 atoms, 63 k-points, 504-point k-mesh for the density of states): 46 s on 16 vCPUs (Intel Xeon).", "Our DFT code, r²SCAN+SOC single point with density of states (21 atoms, 63 k-points, 504-point k-mesh for the density of states): 1.7 min on 16 vCPUs (Intel Xeon).", "Together these used 1.7 vCPU-hours."]}}